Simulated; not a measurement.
{"formula": "Ba4PdP", "space_group": "P2/m", "property": "electric field gradients and quadrupole couplings", "method": {"name": "r²SCAN+rVV10", "program": "dft", "known_error": "In our tests on 74 crystals, 83 quadrupole couplings of various elements lay typically 10% from the measured ones, and within 25% four times in five, though small ones can be far off."}, "notes": ["The gradients are for atoms at rest. Vzz is the tensor's principal value of largest size. A coupling is the size of eQVzz/h, for the isotope's tabulated quadrupole moment Q (Stone, IAEA, INDC(NDS)-0833, 2021). A site's number counts its element's sites in the structure's order."], "caution": "Some of these results are doubtful; see the notes after them.", "values": {"sites": {"Ba1": {"Vzz_1e21_V_per_m2": 8.57, "asymmetry": 0.29, "Vzz_axis": "towards a neighbouring Pd", "isotope": "137Ba", "quadrupole_coupling_size_MHz": 48.9, "highest_NQR_line_MHz": 24.8}, "Ba2": {"Vzz_1e21_V_per_m2": -8.23, "asymmetry": 0.37, "Vzz_axis": "towards a neighbouring P", "isotope": "137Ba", "quadrupole_coupling_size_MHz": 47.0, "highest_NQR_line_MHz": 24.0}, "Pd": {"Vzz_1e21_V_per_m2": null}, "P": {"Vzz_1e21_V_per_m2": 0.67, "asymmetry": 0.87}}}, "structure": {"cell": {"a": 7.835, "b": 4.586, "c": 8.012, "beta": 90.48}, "sites": [["Ba", "2m", 0.2181, 0, 0.3323], ["Ba", "2n", 0.2214, 0.5, 0.8271], ["Pd", "1a", 0, 0, 0], ["P", "1f", 0, 0.5, 0.5]], "relaxed_in": "r²SCAN+rVV10", "starting_structure": "a calculated one from the Alexandria database"}, "ground_state": {"method": "r²SCAN+rVV10", "program": "dft", "energy_above_hull_meV_per_atom": 61, "magnetic_order": "none"}, "notes_on_the_results": {"notes": ["In 10²¹ V/m², Vzz comes out as +3.76 (asymmetry 0.19) at Pd. That isn't given as a value, since it's what is left of large parts that cancel, on which our codes have disagreed.", "At P, a coarser mesh of k-points may change the gradient by up to a quarter, or by 0.04 × 10²¹ V/m² where it is small.", "Where the asymmetry is near 1, Vzz's sign and axis say little."]}, "run_times": {"this_property": ["r²SCAN+rVV10 single point with electric field gradients, 2 runs (6 atoms): 17 s (640 k-points) and 26 s (1,400 k-points) on 16 vCPUs (AMD EPYC)."]}}